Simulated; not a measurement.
{"formula": "LaNbO4", "space_group": "I4_1/a", "property": "point defect", "of": {"defect": "Mg on La's site"}, "method": {"name": "DD-RSH-CAM supercell at one k-point, with the atoms held where r²SCAN left them after a search in PBEsol, and corrected for its size", "program": "VASP 6.6.1, with our DFT code for the band gap and the permittivities, and pydefect 0.10.1 for the correction", "known_error": "Four deep acceptors' levels were 0.4 to 1.2 eV deeper than measured."}, "notes": ["Charges from +3 to −1 were calculated, in a supercell of 60 atoms whose images lie 10.3 Å apart. There, at one mean-value k-point, away from Γ, VASP relaxed 14 defect structures with PBEsol, and then, with r²SCAN, the best at each charge that the defect held. A relaxation stops, often at its first step in the second functional, once it is predicted to gain under 4 meV more in the first or 8 meV in the second, and that gain is counted. One that runs out of steps may have up to 50 meV left. The size correction (after Kumagai and Oba) uses a static permittivity of 13.6 to 18.4 by axis.", "The remaining notes are on the crystal's structure and ground state.", "In a wide-gap oxide of Ti, V, Nb, Ta, Mo or W, the gap in r²SCAN is typically 0 to 15% below the measured edge of absorption, by our tests."], "caution": "Some of these results are doubtful; see the notes after them.", "values": {"host_band_gap_eV": 7.05, "stable_charges": [2, 1, -1], "transition_levels": [{"charges": "+2/+1", "above_valence_band_eV": 1.94, "below_conduction_band_eV": 5.11}, {"charges": "+1/-1", "above_valence_band_eV": 2.08, "below_conduction_band_eV": 4.97}]}, "structure": {"origin_choice": 2, "cell": {"a": 5.406, "c": 11.625}, "sites": [["La", "4a", 0, 0.25, 0.125], ["Nb", "4b", 0, 0.25, 0.625], ["O", "16f", 0.1609, 0.0067, 0.7109]], "relaxed_in": "r²SCAN", "starting_structure": "a calculated one from the Materials Project"}, "ground_state": {"method": "r²SCAN", "program": "our DFT code", "energy_above_hull_meV_per_atom": 0, "magnetic_order": "none"}, "notes_on_the_results": {"notes": ["VASP then ran DD-RSH-CAM on five of the defect's structures and on the perfect cell, with the atoms held. Those are the states that were stable in r²SCAN or might become so, and the hybrid hasn't tested any other charge. The valence-band top is the perfect cell's highest level, moved by r²SCAN's step from its k-point to the true top, and the gap of 7.0 eV is DD-RSH-CAM's by our DFT code. DD-RSH-CAM's share of exact exchange falls from 100% at short range to 23% at long range, which is the inverse of the crystal's electronic permittivity, and is half way between at 0.3 Å. Where a band edge is made of d levels whose shell isn't full, DD-RSH-CAM's gap can be far too wide: by 1 to 3 eV in the monoxides from MnO to NiO (Liu et al., 2020, J. Phys.: Condens. Matter 32, 015502). In our tests it is 0.7 eV too wide in TiO₂, whose shell is empty, and in LiCoO₂, whose cobalt has no moment, it is 6.5 eV where HSE06 gives 4.2.", "As the Fermi level rises through the gap, the defect's charge goes from +2 to +1, then −1. (+2/+1) lies 1.94 eV above the valence-band top and 5.11 eV below the conduction-band bottom. (+1/−1) lies 2.08 eV above the valence-band top and 4.97 eV below the conduction-band bottom. It takes more than one electron at once (negative U), and there the charge 0 lies 0.28 eV higher.", "Counting from the valence-band top, the study from r²SCAN's energies, in HSE06's gap of 5.8 eV, has (+2/+1) at 1.05 eV; (+1/−1) at 1.16 eV. That puts (+2/+1) 4.72 eV and (+1/−1) 4.61 eV below HSE06's conduction-band bottom.", "At a charge of −1, it has 5 O at 2.09 to 2.44 Å, where La had 8 O at 2.51 Å (of which 3 O are now 2.72 to 2.93 Å away), and lies 0.4 Å off the site. At a charge of +1, it has 7 O at 2.06 to 2.69 Å, where La had 8 O at 2.51 Å (of which 1 O is now 2.86 Å away), and lies 0.5 Å off the site, and one O atom has moved 1.0 Å off its site. At a charge of +2, with one unpaired electron and 89% of the atoms' spin on two O, it has 6 O at 2.02 to 2.64 Å, where La had 8 O at 2.51 Å (of which 2 O are now 2.75 to 2.90 Å away), and lies 0.6 Å off the site, and 2 O atoms have moved 0.8 to 0.9 Å off their sites.", "At a charge of +2, DD-RSH-CAM leaves a force of 3.0 eV/Å, net of any in the perfect cell, on an atom, so that state might gain up to some tenths of an eV by relaxing.", "Places off the site weren't searched at a charge of −1, and so small an ion may lie lower at one. This Mg has no valence electron left to give once the defect's charge is −1, so at +1 the further holes are on the host's atoms, some of which may have formed a new bond. Only the nearest neighbours are listed, so longer bonds may be left out."]}, "run_times": {"this_property": ["Our DFT code, r²SCAN DFPT permittivity and Born charges with their ground state (12 atoms, 75 k-points, further k-points of its own for the field's response): 6 s on 16 vCPUs (AMD EPYC).", "Our DFT code, RPA@r²SCAN dielectric matrix at one q-point with its ground state (12 atoms, 4 k-points, 709 empty bands, 150 eV screening cutoff): 10 s on 16 vCPUs (AMD EPYC).", "Our DFT code, DD-RSH-CAM single point (12 atoms, 32 k-points): 19 s on 16 vCPUs (AMD EPYC).", "Our DFT code, DD-RSH-CAM's screened stand-in single point with band energies (12 atoms, 32 k-points, bands at 4 k-points): 41 s on 16 vCPUs (AMD EPYC).", "Our DFT code, r²SCAN single point (12 atoms, 75 k-points): 7 s on 4 vCPUs (AMD EPYC).", "Our DFT code, HSE06 single point with band energies (12 atoms, 32 k-points, bands at 4 k-points): 38 s on 16 vCPUs (AMD EPYC).", "Our DFT code, r²SCAN single point with band energies (12 atoms, 128 k-points, bands at 4 k-points): 9 s on 4 vCPUs (AMD EPYC).", "Our DFT code, r²SCAN DFPT Γ-point phonons, permittivity and Born charges with their ground state (12 atoms, 75 k-points, further k-points of its own for the field's response): 29 s on 16 vCPUs (AMD EPYC).", "pydefect, finite-size charge corrections, 27 runs: 2 to 4 s each on 4 vCPUs (AMD EPYC), summing to 74 s.", "Its runs, timed or not, include those on the perfect crystal, and the semilocal search for the defect's structures."]}}